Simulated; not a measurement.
{"formula": "Ca5Al", "space_group": "Cmmm", "property": "orbital make-up of the electronic states", "method": {"name": "r²SCAN, with Löwdin's projections of the states", "program": "our DFT code", "known_error": "In our tests on 61 crystals, our DFT code and VASP agreed within 0.05 eV on a centre and 1 point on a share nine times in ten, but another choice of orbitals often changes a share by 10 to 60% of itself, and typically moves a centre by 0.1 eV, or by 0.3 for an early metal's d and 0.7 for a metal's p."}, "notes": ["Our DFT code projects the states on free atoms' orbitals, made orthogonal by Löwdin's method, and our own script averages over energy, so counts and shares are approximate.", "A shell's centre is the mean energy of the middle 80% of its filled states, over all its element's atoms, and its marks are the means around their 10% and 90% points. Its count includes its share of the bonds, so a formally empty shell has one too.", "Energies are from the Fermi level, and states are counted down to −17 eV. A shell may have gaps between its marks, so its centre is a mean and needn't be a level. Weight in a distant band can pull a mark far out, and the centre too.", "Densities of states are of both spins, and are converged to about 5%, except beside narrow peaks and in dips. Those at the Fermi level are averaged over about 0.1 eV, so beside a steep edge they take in its tail.", "The rest of the states lies in shells that aren't named, such as most elements' outer s, or in no orbital, as between the atoms. Most metals' empty p shells aren't projected on, so their neighbours' counts and shares take in part of that weight.", "The empty d shell of Ca is projected on for the shares, and not for the counts.", "The d shell of Ca is wide enough to take in part of the neighbours' states, so its weight at the Fermi level can be too high."], "structure": {"cell": {"a": 5.341, "b": 14.628, "c": 5.407}, "sites": [["Ca", "2a", 0, 0, 0], ["Ca", "4i", 0, 0.3457, 0], ["Ca", "4j", 0, 0.1488, 0.5], ["Al", "2c", 0.5, 0, 0.5]], "relaxed_in": "r²SCAN", "starting_structure": "a calculated one from the Alexandria database"}, "values": {"filled_shells": {"Al 3p": {"electrons_per_atom": 3.7, "centre_eV": -1.05, "lower_mark_eV": -2.4, "upper_mark_eV": -0.3}}, "states_at_the_fermi_level_per_eV_per_atom": 0.75, "mean_states_per_eV_per_atom_in_ranges_from_the_fermi_level": {"−1.5 to 0 eV": 0.77, "−0.3 to 0 eV": 0.89, "0 to 0.3 eV": 0.65, "0 to 1.5 eV": 1.13}, "shares_at_the_fermi_level_percent": {"Ca 3d": 64, "Al 3p": 12, "the rest": 25}, "states_at_the_fermi_level_per_eV_per_atom_of_its_element": {"Ca 3d": 0.58, "Al 3p": 0.52}}, "ground_state": {"method": "r²SCAN", "program": "our DFT code", "energy_above_hull_meV_per_atom": 81, "magnetic_order": "none"}, "notes_on_the_results": {"notes": ["Within 1.5 eV of the Fermi level the density of states, per eV and atom and averaged over about 0.1 eV, is highest (2.12) at +1.40 eV. Within 1.5 eV of the Fermi level it is lowest (0.47) at the lower end of that range.", "The remaining notes are on the crystal's structure and ground state.", "Another structure of this formula, one from OQMD in space group Pnma, lies 37 meV per atom below the crystal."]}, "run_times": {"this_property": ["Our DFT code, r²SCAN single point with density of states, 2 runs (6 atoms, 7×7×7 k-mesh, 2,028-point k-mesh for the density of states): 29 to 35 s each on 16 vCPUs (Intel Xeon).", "Of these, the runs added for the analysis of the shells (methods run: r²SCAN) used 9.3 vCPU-minutes.", "Of these, the runs added for the analysis of the Fermi level (methods run: r²SCAN) used 7.7 vCPU-minutes.", "A calculation may also rest on runs that weren't added for it."]}}